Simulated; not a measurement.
{"formula": "C22H14O3", "space_group": "P-1", "property": "band gap", "method": {"name": "HSE06, without phonons or spin–orbit coupling, but for the values that name the coupling", "program": "dft", "known_error": ""}, "notes": ["HSE06's band edges were sought on its k-mesh, at points where the ground state's bands lie at or near their edges, and where its own levels pointed to a narrower gap. So a place that symmetry doesn't fix is usually taken from those bands, and is only rough.", "Coordinates of k are in the reciprocal axes of the conventional cell."], "values": {"band_gap_eV": 3.74, "gap_type": "indirect, but nearly direct", "valence_top_at": "zone-boundary point k = (0.5, 0, 0.5)", "conduction_bottom_at": "near k = (0.23, 0.41, 0.27)", "least_direct_gap_eV": 3.77, "least_direct_gap_at": "zone-boundary point k = (0, 0.5, 0.5)", "band_gap_with_spin_orbit_eV": 3.74}, "structure": {"cell": {"a": 9.523, "b": 9.987, "c": 9.97, "alpha": 62, "beta": 78.69, "gamma": 65.74}, "sites": [["C", "2i", 0.0006, 0.1851, 0.3038], ["C", "2i", 0.0526, 0.4185, 0.2869], ["C", "2i", 0.0551, 0.0246, 0.3279], ["C", "2i", 0.1034, 0.4664, 0.7736], ["C", "2i", 0.0946, 0.2475, 0.3308], ["C", "2i", 0.1254, 0.3538, 0.9262], ["C", "2i", 0.134, 0.6484, 0.2353], ["C", "2i", 0.1613, 0.4706, 0.2944], ["C", "2i", 0.1854, 0.8892, 0.0276], ["C", "2i", 0.2064, 0.7241, 0.0879], ["C", "2i", 0.2045, 0.9215, 0.3819], ["C", "2i", 0.2305, 0.4728, 0.6767], ["C", "2i", 0.2435, 0.1405, 0.3862], ["C", "2i", 0.2471, 0.9636, 0.8869], ["C", "2i", 0.2737, 0.25, 0.9813], ["C", "2i", 0.2909, 0.6352, 0.0049], ["C", "2i", 0.2993, 0.9779, 0.413], ["C", "2i", 0.3087, 0.3576, 0.3649], ["C", "2i", 0.3321, 0.8736, 0.8059], ["C", "2i", 0.354, 0.7094, 0.8648], ["C", "2i", 0.3782, 0.368, 0.7319], ["C", "2i", 0.4, 0.2572, 0.8845], ["H", "2i", -0.0176, 0.9771, 0.3066], ["H", "2i", 0.027, 0.3485, 1.0017], ["H", "2i", 0.1149, 0.7344, 0.7386], ["H", "2i", 0.1198, 0.9574, 0.0921], ["H", "2i", 0.2124, 0.5582, 0.5577], ["H", "2i", 0.2291, 0.0916, 0.8398], ["H", "2i", 0.2471, 0.7957, 0.3997], ["H", "2i", 0.2901, 0.162, 0.0997], ["H", "2i", 0.3062, 0.5081, 0.0484], ["H", "2i", 0.3807, 0.9319, 0.6962], ["H", "2i", 0.4177, 0.6403, 0.8004], ["H", "2i", 0.4153, 0.8986, 0.4551], ["H", "2i", 0.4756, 0.3743, 0.6553], ["H", "2i", 0.5153, 0.1759, 0.9278], ["O", "2i", 0.0533, 0.7239, 0.3071], ["O", "2i", 0.3421, 0.1942, 0.4114], ["O", "2i", 0.4049, 0.3944, 0.3888]], "relaxed_in": "r²SCAN+rVV10", "starting_structure": "a measured one from the Crystallography Open Database"}, "ground_state": {"method": "r²SCAN+rVV10", "program": "dft", "energy_above_hull_meV_per_atom": 217, "band_gap_eV": 2.95, "magnetic_order": "none"}, "notes_on_the_results": {"notes": ["Spin–orbit coupling doesn't change the gap in r²SCAN on this structure, and so is taken not to change HSE06's.", "The remaining notes are on the crystal's structure and ground state.", "Its volume ends 6% smaller than in the measured structure from which it began. The calculation leaves out thermal and zero-point expansion."]}, "run_times": {"this_property": ["HSE06 single point with band energies (78 atoms, 12 k-points, bands at 9 k-points): 67 s on 32 vCPUs (Intel Xeon).", "r²SCAN single point, 2 runs (78 atoms): 14 s (3×3×3 k-mesh) and 1.8 min (4×4×4 k-mesh) on 16 vCPUs (Intel Xeon).", "r²SCAN single point with band energies, 2 runs (78 atoms, 3×3×3 k-mesh): 34 s (bands at 76 k-points) and 1.9 min (bands at 69 k-points) on 16 vCPUs.", "r²SCAN+SOC single point with band energies (78 atoms, 3×3×3 k-mesh, with a search for the band edges over many further k-points): 1.8 min on 16 vCPUs (Intel Xeon).", "Together these used 2.3 vCPU-hours.", "Of these, the runs added for a study of the band edges with spin–orbit coupling (methods run: r²SCAN, r²SCAN+SOC) used 1.7 vCPU-hours.", "A calculation may also rest on runs that weren't added for it."]}}